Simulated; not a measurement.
{"formula": "C4H13N3NiO6V2", "space_group": "P-1", "property": "orbital make-up of the electronic states", "method": {"name": "r²SCAN+rVV10, with Löwdin's projections of the states", "program": "our DFT code", "known_error": "In our tests on 61 crystals, our DFT code and VASP agreed within 0.05 eV on a centre and 1 point on a share nine times in ten, but another choice of orbitals often changes a share by 10 to 60% of itself, and typically moves a centre by 0.1 eV, or by 0.3 for an early metal's d and 0.7 for a metal's p."}, "notes": ["Our DFT code projects the states on free atoms' orbitals, made orthogonal by Löwdin's method, and our own script averages over energy, so counts and shares are approximate.", "A shell's centre is the mean energy of the middle 80% of its filled states, over all its element's atoms, and its marks are the means around their 10% and 90% points. Its count includes its share of the bonds, so a formally empty shell has one too.", "Energies are from the valence-band top, and states are counted down to −12 eV. A shell may have gaps between its marks, so its centre is a mean and needn't be a level. Weight in a distant band can pull a mark far out, and the centre too.", "The shares of the highest filled and the lowest empty state are means over any states that are degenerate with them. Those within 0.3 eV can differ, since a flatter band nearby can outweigh that state.", "The rest of the states lies in shells that aren't named, such as most elements' outer s, or in no orbital, as between the atoms. Most metals' empty p shells aren't projected on, so their neighbours' counts and shares take in part of that weight.", "The remaining notes are on the crystal's structure and ground state.", "Without a U, the gap in r²SCAN+rVV10 of a compound with moments on an open d shell can be several times too narrow.", "r²SCAN+rVV10 can choose the wrong magnetic order, or give one to a crystal that really has none."], "caution": "Some of these results are doubtful; see the notes after them.", "structure": {"cell": {"a": 7.232, "b": 7.983, "c": 10.089, "alpha": 102.55, "beta": 102.94, "gamma": 98.07}, "sites": [["N", "2i", 0.1031, 0.1475, 0.3536], ["N", "2i", 0.195, 0.4054, 0.2188], ["N", "2i", 0.332, 0.0484, 0.1804], ["H", "2i", -0.0154, 0.0634, 0.3561], ["H", "2i", 0.0501, 0.6545, 0.6088], ["H", "2i", 0.097, 0.4687, 0.1716], ["H", "2i", 0.1455, 0.3557, 0.5377], ["H", "2i", 0.2138, 0.8407, 0.2495], ["H", "2i", 0.2132, 0.5894, 0.4134], ["H", "2i", 0.2579, 0.0212, 0.4945], ["H", "2i", 0.3225, 0.4401, 0.1955], ["H", "2i", 0.3423, 0.9656, 0.0913], ["H", "2i", 0.3821, 0.4507, 0.4167], ["H", "2i", 0.3982, 0.1958, 0.4585], ["H", "2i", 0.4641, 0.919, 0.3301], ["H", "2i", 0.4489, 0.1493, 0.2131], ["Ni", "2i", 0.0779, 0.1382, 0.1443], ["V", "2i", 0.223, 0.2433, 0.8743], ["V", "2i", 0.3216, 0.6511, 0.8912], ["C", "2i", 0.0996, 0.3291, 0.4228], ["C", "2i", 0.2311, 0.4552, 0.3738], ["C", "2i", 0.2783, 0.0832, 0.411], ["C", "2i", 0.3271, 0.9588, 0.2927], ["O", "2i", 0.0709, 0.1196, 0.9367], ["O", "2i", 0.1884, 0.8024, 0.8815], ["O", "2i", 0.1744, 0.4607, 0.9093], ["O", "2i", 0.1841, 0.1617, 0.7069], ["O", "2i", 0.3937, 0.6015, 0.748], ["O", "2i", 0.4724, 0.2613, 0.9593]], "relaxed_in": "r²SCAN+rVV10", "starting_structure": "a measured one from the Crystallography Open Database"}, "values": {"filled_shells": {"N 2p": {"electrons_per_atom": 4.0, "centre_eV": -5.78, "lower_mark_eV": -9.2, "upper_mark_eV": -1.9}, "H 1s": {"electrons_per_atom": 0.6, "centre_eV": -6.35, "lower_mark_eV": -10.4, "upper_mark_eV": -3.2}, "Ni 3d": {"electrons_per_atom": 8.3, "centre_eV": -1.59, "lower_mark_eV": -4.6, "upper_mark_eV": -0.4}, "V 3d": {"electrons_per_atom": 3.0, "centre_eV": -4.71, "lower_mark_eV": -5.9, "upper_mark_eV": -3.0}, "C 2p": {"electrons_per_atom": 2.9, "centre_eV": -5.93, "lower_mark_eV": -9.0, "upper_mark_eV": -3.3}, "O 2p": {"electrons_per_atom": 4.8, "centre_eV": -3.84, "lower_mark_eV": -5.7, "upper_mark_eV": -2.2}}, "shares_within_0.3_eV_of_the_valence_band_top_percent": {"Ni 3d": 38, "N 2p": 33, "O 2p": 13, "V 3d": 5, "H 1s": 3, "C 2p": 2, "the rest": 6}, "shares_within_0.3_eV_of_the_conduction_band_bottom_percent": {"V 3d": 73, "O 2p": 20, "Ni 3d": 2, "N 2p": 1, "the rest": 4}, "shares_of_the_highest_filled_state_percent": {"Ni 3d": 36, "N 2p": 35, "O 2p": 13, "V 3d": 5, "H 1s": 3, "C 2p": 3, "the rest": 6}, "shares_of_the_lowest_empty_state_percent": {"V 3d": 74, "O 2p": 20, "H 1s": 1, "Ni 3d": 1, "the rest": 3}, "other_spins_edge_below_the_valence_band_top_eV": 0.52, "other_spins_edge_above_the_conduction_band_bottom_eV": 0.02, "top_and_bottom_have_opposite_spins": false}, "ground_state": {"method": "r²SCAN+rVV10", "program": "our DFT code", "energy_above_hull_meV_per_atom": 78, "magnetic_order": "ferromagnetic", "kind_of_order_is_decided_in_this_method": false}, "notes_on_the_results": {"notes": ["What a shell has below the lowest energy that is counted, as in the 2s bands of N, O and F, is left out, so its count can be short. That limit may run through a band here, so the marks and centres of H 1s may depend on it.", "The remaining notes are on the crystal's structure and ground state.", "The magnetic order is undecided, since the lowest states are too close to rank with confidence."]}, "run_times": {"this_property": ["Our DFT code, r²SCAN+rVV10 single point with density of states (58 atoms, 48 k-points, 384-point k-mesh for the density of states, spin-polarised): 5.9 min on 16 vCPUs (AMD EPYC)."]}}